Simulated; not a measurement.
{"formula": "MnAuAsO", "space_group": "P4/nmm", "property": "magnetic ground state among collinear orders", "method": {"name": "r²SCAN", "program": "dft", "known_error": "On metals of V to Ni other than oxides and halides in our tests, it told rightly whether a magnet has a net moment or is an antiferromagnet in 82 of 96, made strong magnets' net moments 14% too large on average, and gave moments to 13 of 22 that have no magnetic order. Its competing phases and elements may have used any of our builds. Put on one zero, their energies agreed within 0.13 meV per atom in nine of ten, but about one magnetic run in fifty ended in another state."}, "notes": ["The moments are spins alone, and a site's is that within a sphere whose radius is about 0.4 of its atom's shortest bond.", "The values with spin–orbit coupling rest on a further run, with no atom moved and the spins started along c. All the others leave it out.", "Plain r²SCAN's moments in the antiferromagnetic metals that we tested were about right where the measured ones are large, but 1 to 2 μB too high where those are about 2 μB or less. Plain r²SCAN also gives moments, small or large, to many metals that have no magnetic order."], "caution": "Some of these results are doubtful; see the notes after them.", "values": {"magnetic_order": "antiferromagnetic", "kind_of_order_is_decided_in_this_method": true, "net_moment_μB_per_formula_unit": 0.0, "site_moments_μB": {"Mn": [3.73, -3.73], "Au": [0.09, -0.09], "As": [0.13, -0.13]}, "with_spin_orbit": {"sizes_of_spin_moments_μB": {"Mn": 3.71, "As": 0.14}}, "without_it_on_the_same_k_points": {"sizes_of_spin_moments_μB": {"Mn": 3.71, "As": 0.15}}, "list_of_orders": [{"order": "the ground state's order (spins opposed in all of the Mn–Mn pairs at 2.96 Å, none at 4.07 Å and none at 8.85 Å)", "energy_meV_per_magnetic_atom": -42}, {"order": "spins opposed in all of the Mn–Mn pairs at 2.96 Å, none at 4.07 Å and all at 8.85 Å", "energy_meV_per_magnetic_atom": -8.0}, {"order": "parallel spins", "energy_meV_per_magnetic_atom": 0}, {"order": "spins opposed in 1/4 of the Mn–Mn pairs at 2.96 Å, half at 4.07 Å and 1/4 at 8.85 Å", "energy_meV_per_magnetic_atom": 36}, {"order": "spins opposed in half of the Mn–Mn pairs at 2.96 Å, all at 4.07 Å and half at 8.85 Å", "energy_meV_per_magnetic_atom": 140}]}, "structure": {"origin_choice": 2, "cell": {"a": 4.07, "c": 8.984}, "sites": [["Mn", "2c", 0.25, 0.25, 0.4682], ["Au", "2a", 0.75, 0.25, 0], ["As", "2c", 0.25, 0.25, 0.1774], ["O", "2b", 0.75, 0.25, 0.5]], "relaxed_in": "r²SCAN", "starting_structure": "a calculated one from the Open Quantum Materials Database"}, "ground_state": {"method": "r²SCAN", "program": "dft", "energy_above_hull_meV_per_atom": 283}, "notes_on_the_results": {"notes": ["By their coarse meshes of k-points, the list's energies can be several meV off.", "In a separate calculation of its elastic constants at 0 K, a strain lowered the structure's energy, so it came out mechanically unstable. These values are for it undistorted.", "Spins are opposed in all of the Mn–Mn pairs at 2.93 Å and in none at 4.07 Å. The pairs that O bridges at over 140° are Mn–O–Mn at 4.07 Å (164°), all parallel.", "This is the lowest state found from seven collinear starts. The list's distances and energies, per Mn, are from rougher runs with fewer k-points, on the structure relaxed from parallel spins. With the two compared states relaxed and with the full k-points, this state lies 47 meV per Mn below parallel spins. The list leaves out further states, from +51 up."]}}